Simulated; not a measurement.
{"formula": "VRu2P", "space_group": "Cmcm", "property": "plasma frequency and Fermi velocity", "method": {"name": "r²SCAN", "program": "The DFT code and BoltzTraP2 26.3.1", "known_error": "In our tests on 28 metals, its plasma frequencies missed the measured ones by 13% in the median and were mostly too high, most of all in the magnets Fe and FeSn, at 1.7 and 2.6 times the measured."}, "notes": ["BoltzTraP2 interpolated the bands from 1155 irreducible k-points. The sums over the Fermi surface are at 300 K, without spin–orbit coupling. The plasma frequency is Drude's, unscreened. All electrons are taken to have one mean free path λ, which isn't calculated. Correlations that make electrons heavier are left out.", "These are the figures of the magnetic order that is given, and can change much with that order.", "The remaining notes are on the crystal's structure and ground state.", "r²SCAN can give a metal moments that are too large, or that the real one lacks, and can choose the wrong order."], "values": {"plasma_frequency_eV": 2.51, "rms_fermi_velocity_1e5_m_per_s": 2.27, "resistivity_times_mean_free_path_1e-16_ohm_m2": 20.7, "lowest_plasma_frequency_eV": 1.63, "highest_plasma_frequency_eV": 3.41, "resistivity_times_mean_free_path_along_best_axis_1e-16_ohm_m2": 12.6, "resistivity_times_mean_free_path_along_worst_axis_1e-16_ohm_m2": 40.9}, "structure": {"cell": {"a": 2.898, "b": 10.348, "c": 6.973}, "sites": [["V", "4c", 0, 0.0296, 0.25], ["Ru", "8f", 0, 0.3686, 0.0446], ["P", "4c", 0, 0.7461, 0.25]], "relaxed_in": "r²SCAN", "starting_structure": "a calculated one from the Alexandria database"}, "ground_state": {"method": "r²SCAN", "program": "dft", "energy_above_hull_meV_per_atom": 98, "magnetic_order": "antiferromagnetic"}, "notes_on_the_results": {"notes": ["The plasma frequency is 3.41 eV along a, 2.15 along c and 1.63 along b, with a root mean square of 2.51. On their own k-mesh, these sums have 0.61 states per eV and atom at the Fermi level.", "The resistivity times λ is 12.6 × 10⁻¹⁶ Ω m² along a, 24.5 along c and 40.9 along b, with a harmonic mean of 20.7."]}, "run_times": {"this_property": ["r²SCAN single point with band energies, 9 runs (16 atoms, 432 k-points, spin-polarised): from 18 s (bands at 78 k-points) to 48 s (bands at 189 k-points) on 16 vCPUs, summing to 5.5 min.", "BoltzTraP2, band interpolation and Boltzmann transport, 4 runs (16 atoms, 22 bands): from 9 s (78 irreducible k-points) to 14 s (1,155 irreducible k-points) on 4 vCPUs (Intel Xeon), summing to 47 s.", "Together these used 92 vCPU-minutes."]}}